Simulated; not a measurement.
{"formula": "Zr6Pd5Cu", "space_group": "P-1", "property": "orbital make-up of the electronic states", "method": {"name": "r²SCAN, with Löwdin's projections of the states", "program": "our DFT code", "known_error": "In our tests on 61 crystals, our DFT code and VASP agreed within 0.05 eV on a centre and 1 point on a share nine times in ten, but another choice of orbitals often changes a share by 10 to 60% of itself, and typically moves a centre by 0.1 eV, or by 0.3 for an early metal's d and 0.7 for a metal's p."}, "notes": ["Our DFT code projects the states on free atoms' orbitals, made orthogonal by Löwdin's method, and our own script averages over energy, so counts and shares are approximate.", "A shell's centre is the mean energy of the middle 80% of its filled states, over all its element's atoms, and its marks are the means around their 10% and 90% points. Its count includes its share of the bonds, so a formally empty shell has one too.", "Energies are from the Fermi level, and states are counted down to −12 eV, or −17 for Zr 4d. A shell may have gaps between its marks, so its centre is a mean and needn't be a level. Weight in a distant band can pull a mark far out, and the centre too.", "Densities of states are of both spins, and are converged to about 5%, except beside narrow peaks and in dips. Those at the Fermi level are averaged over about 0.1 eV, so beside a steep edge they take in its tail.", "The rest of the states lies in shells that aren't named, such as most elements' outer s, or in no orbital, as between the atoms. Most metals' empty p shells aren't projected on, so their neighbours' counts and shares take in part of that weight.", "The remaining notes are on the crystal's structure and ground state.", "r²SCAN can give a metal moments that are too large, or that the real one lacks, and can choose the wrong order."], "structure": {"cell": {"a": 4.771, "b": 6.914, "c": 7.861, "alpha": 64.21, "beta": 73.68, "gamma": 90.12}, "sites": [["Zr", "2i", 0.1864, 0.4316, 0.644], ["Zr", "2i", 0.2011, 0.9121, 0.6804], ["Zr", "2i", 0.4934, 0.7267, 0.0425], ["Pd", "1a", 0, 0, 0], ["Pd", "2i", 0.2787, 0.8738, 0.3271], ["Pd", "2i", 0.279, 0.3003, 0.3182], ["Cu", "1c", 0, 0.5, 0]], "relaxed_in": "r²SCAN", "starting_structure": "a calculated one from the Alexandria database"}, "values": {"filled_shells": {"Zr 4d": {"electrons_per_atom": 3.0, "centre_eV": -2.16, "lower_mark_eV": -4.8, "upper_mark_eV": -0.3}, "Pd 4d": {"electrons_per_atom": 9.2, "centre_eV": -3.81, "lower_mark_eV": -4.8, "upper_mark_eV": -2.4}, "Cu 3d": {"electrons_per_atom": 9.7, "centre_eV": -3.19, "lower_mark_eV": -4.0, "upper_mark_eV": -2.4}}, "states_at_the_fermi_level_per_eV_per_atom": 0.79, "mean_states_per_eV_per_atom_in_ranges_from_the_fermi_level": {"−1.5 to 0 eV": 0.73, "−0.3 to 0 eV": 0.83, "0 to 0.3 eV": 0.74, "0 to 1.5 eV": 0.85}, "shares_at_the_fermi_level_percent": {"Zr 4d": 69, "Pd 4d": 12, "Cu 3d": 2, "the rest": 18}, "states_at_the_fermi_level_per_eV_per_atom_of_its_element": {"Zr 4d": 1.09, "Pd 4d": 0.22, "Cu 3d": 0.14}}, "ground_state": {"method": "r²SCAN", "program": "our DFT code", "energy_above_hull_meV_per_atom": 67, "magnetic_order": "antiferromagnetic"}, "notes_on_the_results": {"notes": ["Within 1.5 eV of the Fermi level the density of states, per eV and atom and averaged over about 0.1 eV, is highest (1.07) at +0.85 eV. Within 1.5 eV of the Fermi level it is lowest (0.43) at −1.30 eV."]}, "run_times": {"this_property": ["Our DFT code, r²SCAN single point with density of states (24 atoms, 144 k-points, 880-point k-mesh for the density of states, spin-polarised): 10 min on 16 vCPUs (Intel Xeon)."]}}